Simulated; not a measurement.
{"formula": "ScNi15Ge4", "space_group": "P4/mmm", "property": "plasma frequency and Fermi velocity", "method": {"name": "r²SCAN", "program": "The DFT code and BoltzTraP2 26.3.1", "known_error": "In our tests on 28 metals, its plasma frequencies missed the measured ones by 13% in the median and were mostly too high, most of all in the magnets Fe and FeSn, at 1.7 and 2.6 times the measured."}, "notes": ["BoltzTraP2 interpolated the bands from 255 irreducible k-points. The sums over the Fermi surface are at 300 K, without spin–orbit coupling. The plasma frequency is Drude's, unscreened. All electrons are taken to have one mean free path λ, which isn't calculated. Correlations that make electrons heavier are left out.", "These are the figures of the magnetic order that is given, and can change much with that order."], "caution": "The crystal's structure or ground state is in some doubt; see the notes after the results.", "structure": {"cell": {"a": 3.568, "c": 17.73}, "sites": [["Sc", "1a", 0, 0, 0], ["Ni", "1c", 0.5, 0.5, 0], ["Ni", "2e", 0, 0.5, 0.5], ["Ni", "2h", 0.5, 0.5, 0.2056], ["Ni", "2h", 0.5, 0.5, 0.4014], ["Ni", "4i", 0, 0.5, 0.1077], ["Ni", "4i", 0, 0.5, 0.3028], ["Ge", "2g", 0, 0, 0.2039], ["Ge", "2g", 0, 0, 0.4013]], "relaxed_in": "r²SCAN", "starting_structure": "a calculated one from the Alexandria database"}, "values": {"plasma_frequency_eV": 2.11, "rms_fermi_velocity_1e5_m_per_s": 1.8, "resistivity_times_mean_free_path_1e-16_ohm_m2": 23.2, "lowest_plasma_frequency_eV": 1.59, "highest_plasma_frequency_eV": 2.33, "resistivity_times_mean_free_path_along_best_axis_1e-16_ohm_m2": 19.2, "resistivity_times_mean_free_path_along_worst_axis_1e-16_ohm_m2": 39.4, "spin_polarisation_of_current_percent": 6}, "ground_state": {"method": "r²SCAN", "program": "dft", "energy_above_hull_meV_per_atom": 20, "magnetic_order": "ferromagnetic", "kind_of_order_is_decided_in_this_method": false}, "notes_on_the_results": {"notes": ["The plasma frequency is 2.33 eV in the ab plane and 1.59 along c, with a root mean square of 2.11.", "The resistivity times λ is 19.2 × 10⁻¹⁶ Ω m² in the ab plane and 39.4 along c, with a harmonic mean of 23.2.", "The mean plasma frequency is 1.54 eV for the majority spin and 1.45 eV for the minority spin, which add in squares. In these sums the two spins have 0.12 and 0.47 states per eV and atom, with root-mean-square velocities of 2.93 and 1.38 × 10⁵ m/s. With one relaxation time, the current's spin polarisation is 6%, in favour of the majority spin.", "The remaining notes are on the crystal's structure and ground state.", "The magnetic order is undecided, since the lowest states are too close to rank with confidence. DFT often gives a metal weak moments that the real one lacks, so this one's may not be real."]}, "run_times": {"this_property": ["r²SCAN single point with band energies, 7 runs (20 atoms, 968 k-points, spin-polarised): from 82 s (bands at 45 k-points) to 2.4 min (bands at 160 k-points) on 16 vCPUs, summing to 14 min.", "BoltzTraP2, band interpolation and Boltzmann transport, 3 runs (20 atoms): from 6 s (35 bands, 45 irreducible k-points) to 9 s (37 bands, 255 irreducible k-points) on 4 vCPUs (AMD EPYC), summing to 22 s.", "Together these used 3.7 vCPU-hours."]}}